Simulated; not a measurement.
{"formula": "Ba2P6O17", "space_group": "P2_1/c", "property": "electric field gradients and quadrupole couplings", "method": {"name": "r²SCAN", "program": "dft", "known_error": "In our tests on 74 crystals, 83 quadrupole couplings of various elements lay typically 10% from the measured ones, and within 25% four times in five, though small ones can be far off."}, "notes": ["The gradients are for atoms at rest. Vzz is the tensor's principal value of largest size. A coupling is the size of eQVzz/h, for the isotope's tabulated quadrupole moment Q (Stone, IAEA, INDC(NDS)-0833, 2021). A site's number counts its element's sites in the structure's order.", "The remaining notes are on the crystal's structure and ground state.", "The gap in r²SCAN is typically 20 to 30% too narrow, by our tests."], "caution": "The crystal's structure or ground state is in some doubt; see the notes after the results.", "structure": {"cell": {"a": 6.467, "b": 18.628, "c": 8.005, "beta": 109.6}, "sites": [["Ba", "4e", 0.418, 0.0773, 0.6535], ["P", "4e", 0.0155, 0.0314, 0.1879], ["P", "4e", 0.1581, 0.682, 0.0272], ["P", "4e", 0.1861, 0.6711, 0.4083], ["O", "2a", 0, 0, 0], ["O", "4e", -0.0393, 0.6362, 0.975], ["O", "4e", -0.0136, 0.6177, 0.3504], ["O", "4e", 0.0708, 0.7374, 0.4604], ["O", "4e", 0.1858, 0.5126, 0.2736], ["O", "4e", 0.2387, 0.0158, 0.3159], ["O", "4e", 0.2407, 0.6945, 0.2403], ["O", "4e", 0.3534, 0.6656, 0.9781], ["O", "4e", 0.381, 0.645, 0.5494]], "relaxed_in": "r²SCAN", "starting_structure": "a calculated one from the Materials Project"}, "values": {"sites": {"Ba": {"Vzz_1e21_V_per_m2": -10.5, "asymmetry": 0.51, "isotope": "137Ba", "quadrupole_coupling_size_MHz": 60.1, "highest_NQR_line_MHz": 31.3}, "P1": {"Vzz_1e21_V_per_m2": -9.25, "asymmetry": 0.48}, "P2": {"Vzz_1e21_V_per_m2": -9.98, "asymmetry": 0.41}, "P3": {"Vzz_1e21_V_per_m2": -5.81, "asymmetry": 0.3}, "O1": {"Vzz_1e21_V_per_m2": 16.2, "asymmetry": 0.14, "Vzz_axis": "towards a neighbouring P", "isotope": "17O", "quadrupole_coupling_size_MHz": 10.0, "highest_NQR_line_MHz": 2.99}, "O2": {"Vzz_1e21_V_per_m2": 7.97, "asymmetry": 0.12, "Vzz_axis": "towards a neighbouring P", "isotope": "17O", "quadrupole_coupling_size_MHz": 4.93, "highest_NQR_line_MHz": 1.48}, "O3": {"Vzz_1e21_V_per_m2": 13.5, "asymmetry": 0.39, "Vzz_axis": "at 24° to its shortest bond (to P)", "isotope": "17O", "quadrupole_coupling_size_MHz": 8.33, "highest_NQR_line_MHz": 2.43}, "O4": {"Vzz_1e21_V_per_m2": 13.5, "asymmetry": 0.37, "Vzz_axis": "at 23° to its shortest bond (to P)", "isotope": "17O", "quadrupole_coupling_size_MHz": 8.38, "highest_NQR_line_MHz": 2.45}, "O5": {"Vzz_1e21_V_per_m2": 8.09, "asymmetry": 0.16, "Vzz_axis": "towards a neighbouring P", "isotope": "17O", "quadrupole_coupling_size_MHz": 5.01, "highest_NQR_line_MHz": 1.49}, "O6": {"Vzz_1e21_V_per_m2": 8.66, "asymmetry": 0.14, "Vzz_axis": "towards a neighbouring P", "isotope": "17O", "quadrupole_coupling_size_MHz": 5.36, "highest_NQR_line_MHz": 1.6}, "O7": {"Vzz_1e21_V_per_m2": 14.4, "asymmetry": 0.27, "Vzz_axis": "at 18° to its shortest bond (to P)", "isotope": "17O", "quadrupole_coupling_size_MHz": 8.93, "highest_NQR_line_MHz": 2.64}, "O8": {"Vzz_1e21_V_per_m2": 7.86, "asymmetry": 0.08, "Vzz_axis": "towards a neighbouring P", "isotope": "17O", "quadrupole_coupling_size_MHz": 4.86, "highest_NQR_line_MHz": 1.46}, "O9": {"Vzz_1e21_V_per_m2": 7.77, "asymmetry": 0.12, "Vzz_axis": "towards a neighbouring P", "isotope": "17O", "quadrupole_coupling_size_MHz": 4.81, "highest_NQR_line_MHz": 1.44}}}, "ground_state": {"method": "r²SCAN", "program": "dft", "energy_above_hull_meV_per_atom": 28, "magnetic_order": "none"}, "notes_on_the_results": {"notes": ["By Löwdin's projections, O1's p orbital along the axis of Vzz holds 1.48 electrons, and the two across it 1.85 each on average; O4's p orbital along the axis of Vzz holds 1.47 electrons, and the two across it 1.81 each on average; O7's p orbital along the axis of Vzz holds 1.48 electrons, and the two across it 1.81 each on average. These counts move charge from anions to cations, so they compare only between sites with like neighbours, and to about 0.03 electron. In our tests such counts followed large changes of a gradient, but not always those of about 10%.", "The remaining notes are on the crystal's structure and ground state.", "The crystal's relaxation moved far from the starting structure.", "The crystal lies 28 meV per atom above another structure of this formula, one from the Materials Project in space group P2_1."]}, "run_times": {"this_property": ["r²SCAN single point with electric field gradients (50 atoms, 40 k-points): 19 s on 16 vCPUs (AMD EPYC).", "r²SCAN single point (50 atoms, 40 k-points): 33 s on 16 vCPUs (AMD EPYC).", "Together these used 14 vCPU-minutes."]}}